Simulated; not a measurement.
{"formula": "Mg2RhIr2Zn5", "space_group": "P4/mbm", "property": "relaxed structure and formation energy", "method": {"name": "r²SCAN", "program": "our DFT code", "known_error": "On alloys and other crystals with few anions or none in our tests, it missed measured formation enthalpies by 0.05 eV per atom and volumes by 1.5% on average. Its competing phases and elements may have used any of our builds. Put on one zero, their energies agreed within 0.13 meV per atom in nine of ten, but about one magnetic run in fifty ended in another state."}, "notes": ["A learned potential took the relaxation's first steps, and DFT finished it. No distortion of lower symmetry was looked for, except any that an order of spins or orbitals brings, so the crystal may be unstable against one.", "The values with spin–orbit coupling rest on a further run, with no atom moved. All the others leave it out. In our tests on six compounds, our DFT code and VASP differed by 0.01 eV per atom on average in the coupling's effect on the formation energy.", "The hull is built from a list of measured and predicted phases of these elements, in the same method. Most of those were relaxed by a learned potential and then loosely by DFT, which in a few left the potential's cell as it was.", "In our tests the cohesive energies of 22 transition metals missed by 0.4 eV per atom on average, and a compound carries its elements' errors in proportion.", "The states at the Fermi level are averaged over about 0.1 eV.", "A label such as Zn1 counts that element's sites, in the structure's order.", "The formation energy is relative to hcp Mg, fcc Rh, fcc Ir and hcp Zn.", "Our list of phases has no other structure of this formula, so none was compared."], "structure": {"cell": {"a": 8.901, "c": 3.889}, "sites": [["Mg", "4g", 0.1702, 0.6702, 0], ["Rh", "2a", 0, 0, 0], ["Ir", "4g", 0.3737, 0.8737, 0], ["Zn", "2c", 0, 0.5, 0.5], ["Zn", "8j", 0.0705, 0.1946, 0.5]], "relaxed_in": "r²SCAN", "before_relaxation": {"source": "a calculated one from the Alexandria database", "space_group": "P4/mbm", "cell": {"a": 9.03, "c": 3.915}, "sites": [["Mg", "4g", 0.171, 0.671, 0], ["Rh", "2a", 0, 0, 0], ["Ir", "4g", 0.3747, 0.8747, 0], ["Zn", "2c", 0, 0.5, 0.5], ["Zn", "8j", 0.0717, 0.194, 0.5]]}}, "values": {"formation_energy_eV_per_atom": -0.312, "energy_above_hull_meV_per_atom": 78, "cohesive_energy_eV_per_atom": 3.36, "band_gap_eV": 0.0, "states_at_fermi_level_per_eV_per_atom": 0.34, "unenhanced_sommerfeld_coefficient_mJ_per_K2_per_mol_of_atoms": 0.81, "density_g_per_cm3": 9.3, "volume_Å3_per_atom": 15.41, "magnetic_order": "none", "formation_energy_with_spin_orbit_eV_per_atom": -0.302, "band_gap_with_spin_orbit_eV": 0.0, "states_at_fermi_level_with_spin_orbit_per_eV_per_atom": 0.35, "dimensions_of_bonding": 3, "is_polar": false, "nearest_neighbours_Å": {"Ir–Zn": 2.51, "Mg–Ir": 2.56, "Rh–Zn": 2.68}, "neighbours": {"Mg": "3 Ir (1 at 2.56 and 2 at 2.67 Å), 10 Zn (2 at 2.89, 4 at 3.03 and 4 at 3.13 Å) and 2 Rh at 3.30 Å", "Rh": "8 Zn at 2.68 Å and 4 Mg at 3.30 Å", "Ir": "6 Zn (2 at 2.51 and 4 at 2.56 Å) and 3 Mg (1 at 2.56 and 2 at 2.67 Å)", "Zn1": "4 Ir at 2.51 Å, 4 Zn at 2.79 Å and 4 Mg at 2.89 Å", "Zn2": "2 Ir at 2.56 Å, 4 Zn (2 at 2.61, 1 at 2.79 and 1 at 2.96 Å), 2 Rh at 2.68 Å and 4 Mg (2 at 3.03 and 2 at 3.13 Å)"}, "shortest_distances_of_other_pairs_Å": {"Ir–Ir": 3.18, "Rh–Ir": 3.51, "Mg–Mg": 3.89, "Rh–Rh": 3.89}, "lowest_mixture_of_other_formulas": [{"formula": "MgIrZn", "space_group": "Imma", "share_of_atoms": 0.415, "formation_energy_eV_per_atom": -0.384, "structure_is_by_analogy": true}, {"formula": "RhZn2", "space_group": "Cmcm", "share_of_atoms": 0.3, "formation_energy_eV_per_atom": -0.428, "structure_is_from": "Alexandria"}, {"formula": "Mg2IrZn3", "space_group": "R-3m", "share_of_atoms": 0.185, "formation_energy_eV_per_atom": -0.386, "structure_is_from": "Alexandria"}, {"formula": "Ir4Zn9", "space_group": "I4/mmm", "share_of_atoms": 0.1, "formation_energy_eV_per_atom": -0.305, "structure_is_from": "our own calculations"}], "energy_above_that_mixture_meV_per_atom": 78}, "notes_on_the_results": {"notes": ["No lower state came from starting with parallel or opposed spins."]}, "run_times": {"relaxation_and_ground_state": ["The learned potential PET-MAD, first guess at the structure, which DFT may not use (20 atoms): 17 s on 4 vCPUs (AMD EPYC).", "Our DFT code, r²SCAN single point, 6 runs (20 atoms): from 22 s (96 k-points, light settings) to 51 s (108 k-points, spin-polarised, light settings) on 4 vCPUs (Intel Xeon), summing to 3.8 min.", "Our DFT code, r²SCAN single point, 5 runs: from 17 s (20 atoms, 108 k-points, spin-polarised, light settings) to 34 s (40 atoms, 48 k-points, spin-polarised, light settings) on 16 vCPUs (Intel Xeon), summing to 2.1 min.", "Our DFT code, r²SCAN relaxation (20 atoms, 126 k-points, 5 steps): 20 s on 16 vCPUs (Intel Xeon).", "Our DFT code, r²SCAN single point with band energies (20 atoms, 160 k-points, bands at 103 k-points): 37 s on 16 vCPUs (Intel Xeon).", "Our DFT code, r²SCAN single point with density of states (20 atoms, 64 k-points, 512-point k-mesh for the density of states): 21 s on 16 vCPUs (Intel Xeon).", "Our DFT code, r²SCAN+SOC single point with density of states (20 atoms, 64 k-points, 512-point k-mesh for the density of states): 95 s on 16 vCPUs (Intel Xeon).", "Together these used 96 vCPU-minutes."]}}